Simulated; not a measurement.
{"material": "A free film of tetragonal (P4₂/nmc) ZrO2 with (001) faces, 7 layers of cations thick, at its crystal's own lattice, bare", "series": ["A free film of tetragonal (P4₂/nmc) ZrO2 with (001) faces, at its crystal's own lattice, bare. What changes is the thickness.", "A free film of a compound in the phase tetragonal (P4₂/nmc) with (001) faces, 7 layers of cations thick, at its crystal's own lattice, bare. What changes is the compound.", "A free film of ZrO2 with faces that come from the fluorite cube's {100}, 7 layers of cations thick, at its crystal's own lattice, bare. What changes is the phase and its face."], "method": "Plane-wave PAW DFT in VASP 6.6.1, with static nuclei and a 600 eV cutoff, on a neutral periodic film of Zr14O28 with 14 Å of vacuum and a dipole correction. It was cut from the crystal's r²SCAN+rVV10 structure (indexed on a cell of 3.595, 3.595 and 5.204 Å at 90.0°, 90.0° and 90.0°), with a face of 5.084 × 5.084 Å at 90.0°. Energies are on a 2×2 k-mesh that is shifted off Γ. Levels are on a 2×2 one with Γ, which can miss a band's edge, and so are HSE06's energies, as differences from r²SCAN+rVV10's. One-shot HSE06 is HSE06's energy and levels on r²SCAN+rVV10's orbitals, without self-consistency. There is no vibrational energy, substrate or electrode. The learned potential PET-MAD, with an electrostatic term of ours, relaxed 153 arrangements of a face on 1 cut between the layers of cations, with the inside held, and then 14 whole films. It also relaxed 1 start made from the forms that like films take at another thickness or strain, in a smaller cell or in a like compound. With steps from PET-MAD, r²SCAN+rVV10 relaxed 1 structure. No larger cell was searched, and no other phase unless this film or a like one fell into it. Every atom was free, with no symmetry. The other functionals' values are single points on that structure and on its crystal's. By our own marks, a film keeps its phase if at most a twentieth of its middle layers' bonds break, as few are new, and as vectors they lie within 0.3 Å of the crystal's on average, and keep 40% of the differences between their lengths. A bond that moves by over 1.2 Å counts as broken.", "known_errors": ["r²SCAN+rVV10's bare surface energies, as means over Wulff shapes, against 17 measured on oxides, nearly all by calorimetry on powders: 28% off on average (our mark is 25%), and 7 are too large in size; the changes between them are 79% off (mark 50%), and 37 of 49 go the right way. This missed our marks. The measurements disagree too: monoclinic ZrO2 has 3.45 J/m² by its heat of solution (Radha et al., 2009), and 1.93 by that of adsorbing water (Drazin and Castro, 2015).", "r²SCAN+rVV10's shifts of the outer atoms, against 18 from diffraction on TiO2, Al2O3, MgO and ZnO: 64% off on average (our mark is 40%), and 12 are too large in size; 16 of 18 have the right sign. This missed our marks.", "The crystals' ionisation energies in HSE06, one-shot or self-consistent, against 9 from photoemission on oxides and GaN: 7% off on average (our mark is 10%), and 3 are too large in size; the changes between them are 71% off (mark 50%), and 24 of 27 go the right way. This missed our marks.", "A search with twice the effort, from another seed, found a lower form, by over 0.02 J/m², in 0 of 40 bare films that keep their phase. The largest gain was 0.00 J/m², or 0% of their mean surface energy.", "The records give the forms so found, but a film with no such start may have missed as much.", "In PBEsol, Quantum ESPRESSO's energies for each area differ from VASP's by 1.1% on average, in 82 of our bare films.", "On average over the 319 of our bare ZrO2 films that had both, one-shot HSE06 differs from self-consistent HSE06 by 0.2% in the energy for each area, +0.05 eV (+0.6%) in the ionisation energy and +0.12 eV (+2.4%) in the gap."], "thickness_at_the_crystal's_density_nm": 1.82, "r²SCAN+rVV10_phase": "Of the 64 bonds that its middle has as cut, it has broken 0, and it has made 0 new. As vectors they lie 0.04 Å from the crystal's, and have 114% of the differences between their lengths. The coordination there is 6.3. So it keeps its phase.", "energies": {"about": "The film's energy over that of its crystal, for the area of its two faces, so it's their mean.", "surface_energy_J_per_m2": {"r²SCAN+rVV10": 1.648, "r²SCAN": 1.383, "PBEsol": 1.352, "LDA": 1.662, "one-shot HSE06": 1.268, "HSE06": 1.271, "spread_as_percent_of_the_main_value": 24}, "the_compound's_usual_phase": "monoclinic (P2₁/c)", "the_film's_energy_over_that_phase's_crystal_meV_per_cation": {"r²SCAN+rVV10": 440.7, "r²SCAN": 398.5, "PBEsol": 390.3, "LDA": 437.8, "one-shot HSE06": 388.8, "HSE06": 388.3}, "its_own_crystal's_part_of_that_meV_per_cation": {"r²SCAN+rVV10": 60.9, "r²SCAN": 79.8, "PBEsol": 78.7, "LDA": 54.7, "one-shot HSE06": 96.6, "HSE06": 95.3}}, "r²SCAN+rVV10_stress": {"about": "The film's stress beyond its crystal's, as the mean of its two faces. It's positive where a face would shrink, and x is along the cell's first axis.", "surface_stress_N_per_m": {"xx": 1.95, "yy": 1.92, "xy": 0.03}}, "levels_eV": {"the_top's_vacuum_over_the_bottom's": {"r²SCAN+rVV10": 0.01, "r²SCAN": 0.02, "PBEsol": 0.01, "LDA": 0.01, "HSE06": 0.01}, "about_the_edges": "Against the vacuum beside each face. The film's own edges are its last filled and first empty levels, wherever in the film they lie. The crystal's edges are those of the bulk, placed by the mean potential at the middle layers' cations, so they leave out surface states and confinement.", "the_film's_own_edges": {"r²SCAN+rVV10": {"top": {"ionisation_energy": 7.61, "electron_affinity": 3.71}, "bottom": {"ionisation_energy": 7.59, "electron_affinity": 3.69}, "gap": 3.9}, "one-shot HSE06": {"top": {"ionisation_energy": 8.38, "electron_affinity": 3.26}, "bottom": {"ionisation_energy": 8.36, "electron_affinity": 3.24}, "gap": 5.12}, "HSE06": {"top": {"ionisation_energy": 8.33, "electron_affinity": 3.34}, "bottom": {"ionisation_energy": 8.32, "electron_affinity": 3.32}, "gap": 5.0}}, "the_crystal's_edges": {"r²SCAN+rVV10": {"top": {"ionisation_energy": 8.14, "electron_affinity": 3.56}, "bottom": {"ionisation_energy": 8.13, "electron_affinity": 3.55}, "gap": 4.58}, "one-shot HSE06": {"top": {"ionisation_energy": 8.87, "electron_affinity": 3.06}, "bottom": {"ionisation_energy": 8.85, "electron_affinity": 3.05}, "gap": 5.8}, "HSE06": {"top": {"ionisation_energy": 8.89, "electron_affinity": 3.17}, "bottom": {"ionisation_energy": 8.87, "electron_affinity": 3.16}, "gap": 5.71}}}, "r²SCAN+rVV10_structure": {"about": "Coordinations are Hoppe's effective ones, with their weighted bond lengths. An anion's charge is Bader's, with its hydrogens'. A face's anions are those down to 1.2 Å under its outer layer of cations.", "space_group_within_0.05_A": "P-4m2", "its_cut_leaves_two_like_faces": true, "the_crystal": {"coordination": 6.7, "bond_A": 2.156, "bader_charge_e": 2.69, "anions": ["8 O on 4 cations at 2.23 Å, -1.34 e"]}, "layers_of_cations_from_the_top": {"coordination": [4.6, 5.8, 6.3, 6.4, 6.3, 5.8, 4.6], "bond_A": [2.055, 2.118, 2.14, 2.145, 2.14, 2.118, 2.055], "bader_charge_e": [2.6, 2.67, 2.68, 2.68, 2.68, 2.67, 2.6]}, "spacings_between_them_A": [2.645, 2.622, 2.614, 2.613, 2.622, 2.646], "their_changes_from_the_crystal's_percent": [1.7, 0.8, 0.5, 0.4, 0.8, 1.7], "each_face's_anions_and_any_foreign_ones_inside": {"top": ["2 O on 2 cations at 2.03 Å, -1.27 e", "2 O on 4 cations at 2.25 Å, -1.34 e"], "bottom": ["2 O on 2 cations at 2.03 Å, -1.27 e", "2 O on 4 cations at 2.25 Å, -1.34 e"]}, "cell_A": [[5.084, 0.0, 0.0], [0.0, 5.084, 0.0], [0.0, 0.0, 31.6]], "fractional_positions": {"O": "0.2436 0.7491 0.7792; 0.7436 0.2491 0.7792; 0.2433 0.2489 0.7198; 0.7433 0.7489 0.7198; 0.2433 0.7489 0.6965; 0.7432 0.2489 0.6965; 0.2436 0.2488 0.6341; 0.7436 0.7488 0.6341; 0.2435 0.7489 0.6146; 0.7435 0.2489 0.6146; 0.2428 0.2494 0.5506; 0.7428 0.7494 0.5506; 0.2427 0.7495 0.5322; 0.7427 0.2495 0.5322; 0.2425 0.2498 0.4678; 0.7426 0.7498 0.4678; 0.2425 0.7499 0.4495; 0.7425 0.2499 0.4495; 0.2435 0.2508 0.3855; 0.7435 0.7508 0.3855; 0.7438 0.2509 0.3659; 0.2438 0.7509 0.3659; 0.7443 0.7498 0.3035; 0.2443 0.2498 0.3035; 0.7444 0.2497 0.2802; 0.2444 0.7497 0.2802; 0.7442 0.7499 0.2208; 0.2442 0.2499 0.2208", "Zr": "0.9936 0.4991 0.7494; 0.4936 0.9991 0.7494; 0.9934 0.9991 0.6657; 0.4934 0.4991 0.6657; 0.4928 0.9996 0.5827; 0.9928 0.4996 0.5827; 0.4929 0.4995 0.5000; 0.9929 0.9995 0.5000; 0.9924 0.4997 0.4173; 0.4924 0.9997 0.4173; 0.9934 0.0007 0.3343; 0.4934 0.5007 0.3343; 0.4941 0.0000 0.2506; 0.9941 0.5000 0.2506"}}, "run_times": ["a crystal's r²SCAN+rVV10 relaxation in VASP, with steps from PET-MAD, 2 runs (12 atoms): 274 to 305 s each on 16 vCPUs (AMD EPYC).", "a search of the faces with the learned potential PET-MAD, 2 runs (42 atoms): 130 to 285 s each on 16 vCPUs (AMD EPYC, Intel Xeon).", "a film's r²SCAN+rVV10 relaxation in VASP, with steps from PET-MAD (42 atoms): 719 s on 16 vCPUs (AMD EPYC).", "relaxations with the learned potential PET-MAD (42 atoms): 48 s on 8 vCPUs (AMD EPYC).", "a film's single points in VASP, in r²SCAN+rVV10, r²SCAN, PBEsol and the LDA, with Bader's charges by critic2 (42 atoms): 575 s on 16 vCPUs (AMD EPYC).", "a film's one-shot HSE06 single point in VASP, after one in r²SCAN+rVV10 (42 atoms): 706 s on 16 vCPUs (Intel Xeon).", "a film's HSE06 single point in VASP, after one in r²SCAN+rVV10 (42 atoms): 2,848 s on 32 vCPUs (AMD EPYC).", "a crystal's single points in VASP, in r²SCAN+rVV10, r²SCAN, PBEsol and the LDA, with Bader's charges by critic2 (12 atoms): 151 s on 8 vCPUs (AMD EPYC).", "a crystal's one-shot HSE06 single point in VASP, after one in r²SCAN+rVV10, 3 runs (12 atoms): 97 to 197 s each on 8 vCPUs (AMD EPYC).", "a crystal's HSE06 single point in VASP, after one in r²SCAN+rVV10 (12 atoms): 714 s on 16 vCPUs (AMD EPYC).", "a crystal's single points in VASP, in r²SCAN+rVV10, r²SCAN, PBEsol and the LDA, with Bader's charges by critic2, 2 runs (12 atoms): 155 to 179 s each on 16 vCPUs (AMD EPYC).", "a crystal's HSE06 single point in VASP, after one in r²SCAN+rVV10, 2 runs (12 atoms): 952 to 1,148 s each on 32 vCPUs (AMD EPYC)."]}